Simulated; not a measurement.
{"formula": "HgTe", "space_group": "F-43m", "property": "the elastic constants, and the bulk, shear and Young's moduli", "method": {"name": "small strains, starting from the crystal as relaxed in revPBE", "program": "our DFT code", "run_in": "revPBE", "as_run": ["Our DFT code strained the relaxed crystal, in revPBE."], "in_general": "The cell is strained slightly along each independent direction, its atoms are relaxed, and the elastic constants are read from the stresses, in the ground state's own method and magnetic order. The moduli are Hill's means for a dense polycrystal at 0 K. They say how a perfect crystal gives at first, and nothing of when it yields or breaks. Our DFT code, VASP or ABINIT gives the forces and stresses, and our own scripts fit the constants to them. Outside our DFT code they also relax the atoms, and they correct VASP's stress for its cutoff."}, "notes": ["Our DFT code strained the relaxed crystal, in revPBE."], "structure": {"cell": {"a": 6.727}, "sites": [["Hg", "4a", 0, 0, 0], ["Te", "4c", 0.25, 0.25, 0.25]], "relaxed_in": "revPBE", "starting_structure": "a measured one from the Crystallography Open Database"}, "values": {"bulk_modulus_in_GPa": 30, "shear_modulus_in_GPa": 13, "Young's_modulus_in_GPa": 33}, "notes_on_the_results": {"notes": ["Elastic constants in GPa (atoms relaxed under strains of about 2%): C₁₁ = 39.5, C₁₂ = 24.9, C₄₄ = 18.4.", "A polycrystal, by Hill's mean: bulk modulus 29.8 GPa, shear modulus 12.7 GPa, Young's modulus 33.4 GPa, Poisson's ratio 0.31."]}, "run_times": {"this_calculation": ["Our DFT code, revPBE relaxation in a fixed cell for the elastic constants, 2 runs (2 atoms, 17×17×17 k-mesh, 3 steps): 40 to 44 s each on 16 vCPUs (Intel Xeon)."]}}